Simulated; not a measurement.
{"formula": "LaCrRuO6", "space_group": "P-1", "property": "electric field gradients and quadrupole couplings", "method": {"name": "r²SCAN+U (U = 1 eV on Cr)", "program": "dft", "known_error": "In our tests on 74 crystals, none a known magnet or with a U, 83 quadrupole couplings lay typically 10% from the measured ones, but small ones can be far off, and in four salts with nearly degenerate d orbitals Fe's Mössbauer splittings were mostly 1.6 to 3 times too large."}, "notes": ["The gradients are for atoms at rest. Vzz is the tensor's principal value of largest size. A coupling is the size of eQVzz/h, for the isotope's tabulated quadrupole moment Q (Stone, IAEA, INDC(NDS)-0833, 2021). A site's number counts its element's sites in the structure's order.", "The gradients are those of the magnetic state, whose order, uneven filling of the orbitals or slight distortion can give a site a gradient or an asymmetry that the structure's symmetry forbids. Where it makes a site's atoms differ, the largest is given. An NQR line leaves out the hyperfine field of that order, which would split it.", "The remaining notes are on the crystal's structure and ground state.", "r²SCAN+U can choose the wrong magnetic order, or give one to a crystal that really has none.", "With a U, an order of the d orbitals can distort a crystal far more than it really does."], "caution": "Some of these results are doubtful; see the notes after them.", "values": {"sites": {"La1": {"Vzz_1e21_V_per_m2": -9.39, "asymmetry": 0.46, "Vzz_axis": "at 40° to its shortest bond (to O)", "isotope": "139La", "quadrupole_coupling_size_MHz": 46.8, "highest_NQR_line_MHz": 9.8}, "La2": {"Vzz_1e21_V_per_m2": -9.94, "asymmetry": 0.75, "Vzz_axis": "at 43° to its shortest bond (to O)", "isotope": "139La", "quadrupole_coupling_size_MHz": 49.5, "highest_NQR_line_MHz": 9.98}, "Cr": {"Vzz_1e21_V_per_m2": -6.88, "asymmetry": 0.11, "isotope": "53Cr", "quadrupole_coupling_size_MHz": 24.9, "highest_NQR_line_MHz": 12.5}, "Ru": {"Vzz_1e21_V_per_m2": 6.36, "asymmetry": 0.28, "isotope": "101Ru", "quadrupole_coupling_size_MHz": 70.8, "highest_NQR_line_MHz": 20.9}, "O1": {"Vzz_1e21_V_per_m2": -4.02, "asymmetry": 0.97, "isotope": "17O", "quadrupole_coupling_size_MHz": 2.49, "highest_NQR_line_MHz": 0.662}, "O2": {"Vzz_1e21_V_per_m2": 3.65, "asymmetry": 0.73, "isotope": "17O", "quadrupole_coupling_size_MHz": 2.26, "highest_NQR_line_MHz": 0.625}, "O3": {"Vzz_1e21_V_per_m2": 3.38, "asymmetry": 0.73, "isotope": "17O", "quadrupole_coupling_size_MHz": 2.09, "highest_NQR_line_MHz": 0.577}, "O4": {"Vzz_1e21_V_per_m2": 3.56, "asymmetry": 0.67, "isotope": "17O", "quadrupole_coupling_size_MHz": 2.2, "highest_NQR_line_MHz": 0.615}, "O5": {"Vzz_1e21_V_per_m2": -4.75, "asymmetry": 0.81, "isotope": "17O", "quadrupole_coupling_size_MHz": 2.94, "highest_NQR_line_MHz": 0.802}, "O6": {"Vzz_1e21_V_per_m2": 3.03, "asymmetry": 0.81, "isotope": "17O", "quadrupole_coupling_size_MHz": 1.87, "highest_NQR_line_MHz": 0.511}}}, "structure": {"cell": {"a": 5.066, "b": 5.084, "c": 10.365, "alpha": 90.19, "beta": 90.73, "gamma": 119.14}, "sites": [["La", "1a", 0, 0, 0], ["La", "1b", 0, 0, 0.5], ["Cr", "2i", 0.3308, 0.6723, 0.2507], ["Ru", "2i", 0.3314, 0.6711, 0.7502], ["O", "2i", 0.0062, 0.3729, 0.3544], ["O", "2i", 0.0085, 0.6226, 0.147], ["O", "2i", 0.3673, 0.3684, 0.65], ["O", "2i", 0.3704, 0.3721, 0.1491], ["O", "2i", 0.3726, 0.0033, 0.8556], ["O", "2i", 0.3779, 0.9903, 0.3533]], "relaxed_in": "r²SCAN+U (U = 1 eV on Cr)", "starting_structure": "a calculated one from the Open Quantum Materials Database"}, "ground_state": {"method": "r²SCAN+U", "program": "dft", "energy_above_hull_meV_per_atom": 31, "magnetic_order": "antiferromagnetic", "kind_of_order_is_decided_in_this_method": false}, "notes_on_the_results": {"notes": ["Where the asymmetry is near 1, Vzz's sign and axis say little.", "The remaining notes are on the crystal's structure and ground state.", "The crystal's structure is within 0.1 Å of space group C2/c.", "The crystal's relaxation began in space group P-31c with 18 atoms in the primitive cell, and didn't keep that symmetry.", "The magnetic order is undecided, since the states that were compared may fill their orbitals differently.", "The electrons with a U may settle in several states, and this is the lowest that a search found in this cell.", "The crystal has moments on Ru, which has no U, and in our tests on such compounds the gap in r²SCAN+U was typically a third of HSE06's.", "The ground state leaves out spin–orbit coupling, which is strong on Ru, and can change or remove the moments, and with them the order and any gap."]}, "run_times": {"this_property": ["r²SCAN+U single point with electric field gradients (36 atoms, 96 k-points, spin-polarised): 97 s on 16 vCPUs (AMD EPYC)."]}}